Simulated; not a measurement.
{"formula": "Pd2B", "space_group": "Pnnm", "property": "Bader charges", "method": {"name": "r²SCAN, with Bader's analysis of the density", "program": "our DFT code", "known_error": "In our tests on over 100 crystals, our DFT code's and VASP's mean charges of an element differed by 0.01 e in the median, and by about 0.3 e at most, in perchlorates, where our DFT code's match a calculation with all the electrons."}, "notes": ["A Bader charge is not an oxidation state: in a salt it's usually smaller, and in an alloy it also counts how the atoms share the space.", "Our own script averages the atoms' charges, and gives any maximum of the density on a bond between two like atoms of a non-metal or metalloid to those atoms.", "Electrons between the atoms, as in an electride, count as an atom's unless the density has a maximum there."], "structure": {"cell": {"a": 4.685, "b": 5.16, "c": 3.148}, "sites": [["Pd", "4g", 0.2544, 0.344, 0], ["B", "2a", 0, 0, 0]], "relaxed_in": "r²SCAN", "starting_structure": "a measured one from the Crystallography Open Database"}, "values": {"mean_charges_e": {"Pd": -0.1, "B": 0.21}, "mean_basin_volumes_Å3": {"Pd": 15.8, "B": 6.5}}, "ground_state": {"method": "r²SCAN", "program": "our DFT code", "energy_above_hull_meV_per_atom": 0, "magnetic_order": "none"}, "run_times": {"this_property": ["Our DFT code, r²SCAN single point with Bader charges (6 atoms, 1,152 k-points): 29 s on 4 vCPUs (Intel Xeon)."]}}